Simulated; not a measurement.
{"formula": "NbNiRhCu", "space_group": "I-4m2", "property": "orbital make-up of the electronic states", "method": {"name": "r²SCAN, with Löwdin's projections of the states", "program": "our DFT code", "known_error": "In our tests on 61 crystals, our DFT code and VASP agreed within 0.05 eV on a centre and 1 point on a share nine times in ten, but another choice of orbitals often changes a share by 10 to 60% of itself, and typically moves a centre by 0.1 eV, or by 0.3 for an early metal's d and 0.7 for a metal's p."}, "notes": ["Our DFT code projects the states on free atoms' orbitals, made orthogonal by Löwdin's method, and our own script averages over energy, so counts and shares are approximate.", "A shell's centre is the mean energy of the middle 80% of its filled states, over all its element's atoms, and its marks are the means around their 10% and 90% points. Its count includes its share of the bonds, so a formally empty shell has one too.", "Energies are from the Fermi level, and states are counted down to −12 eV, or −17 for Nb 4d. A shell may have gaps between its marks, so its centre is a mean and needn't be a level. Weight in a distant band can pull a mark far out, and the centre too.", "Densities of states are of both spins, and are converged to about 5%, except beside narrow peaks and in dips. Those at the Fermi level are averaged over about 0.1 eV, so beside a steep edge they take in its tail.", "The rest of the states lies in shells that aren't named, such as most elements' outer s, or in no orbital, as between the atoms. Most metals' empty p shells aren't projected on, so their neighbours' counts and shares take in part of that weight."], "structure": {"cell": {"a": 3.812, "c": 7.322}, "sites": [["Nb", "2a", 0, 0, 0], ["Ni", "2c", 0, 0.5, 0.25], ["Rh", "2d", 0, 0.5, 0.75], ["Cu", "2b", 0, 0, 0.5]], "relaxed_in": "r²SCAN", "starting_structure": "a calculated one from the Alexandria database"}, "values": {"filled_shells": {"Nb 4d": {"electrons_per_atom": 4.3, "centre_eV": -3.04, "lower_mark_eV": -5.3, "upper_mark_eV": -0.6}, "Ni 3d": {"electrons_per_atom": 8.8, "centre_eV": -1.99, "lower_mark_eV": -3.8, "upper_mark_eV": -0.9}, "Rh 4d": {"electrons_per_atom": 8.3, "centre_eV": -3.05, "lower_mark_eV": -5.0, "upper_mark_eV": -1.1}, "Cu 3d": {"electrons_per_atom": 9.7, "centre_eV": -3.22, "lower_mark_eV": -4.5, "upper_mark_eV": -1.7}}, "states_at_the_fermi_level_per_eV_per_atom": 0.47, "mean_states_per_eV_per_atom_in_ranges_from_the_fermi_level": {"−1.5 to 0 eV": 1.14, "−0.3 to 0 eV": 0.52, "0 to 0.3 eV": 0.43, "0 to 1.5 eV": 0.57}, "shares_at_the_fermi_level_percent": {"Nb 4d": 36, "Ni 3d": 21, "Rh 4d": 18, "Cu 3d": 7, "the rest": 18}, "states_at_the_fermi_level_per_eV_per_atom_of_its_element": {"Nb 4d": 0.67, "Ni 3d": 0.39, "Rh 4d": 0.34, "Cu 3d": 0.14}}, "ground_state": {"method": "r²SCAN", "program": "our DFT code", "energy_above_hull_meV_per_atom": 0, "magnetic_order": "none"}, "notes_on_the_results": {"notes": ["Within 1.5 eV of the Fermi level the density of states, per eV and atom and averaged over about 0.1 eV, is highest (2.24) at −1.30 eV. Within 1.5 eV of the Fermi level it is lowest (0.33) at +0.45 eV."]}, "run_times": {"this_property": ["Our DFT code, r²SCAN single point with density of states (4 atoms, 11×11×11 k-mesh, 19×19×19 k-mesh for the density of states): 57 s on 4 vCPUs (AMD EPYC)."]}}